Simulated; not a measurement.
{"formula": "Mn(SO4)2", "space_group": "C2/m", "property": "surface energy and band edges", "of": {"face": "(0 1 0)", "termination": "2 O, with MnS2O4 at 1.15 Å beneath it as cut"}, "method": {"name": "r²SCAN+U+rVV10 (U = 1.7 eV on Mn) on a slab, with HSE06 for the band edges that are marked so", "program": "dft", "known_error": "Magnets with a gap are untested, and on ten faces of other crystals ionisation energies were on average 0.8 eV too low in r²SCAN and 0.4 eV off in HSE06, and up to 1.7 and 1.1 too low. No slab in those tests had a U."}, "notes": ["The slab was started in the crystal's magnetic order, and no other was tried at the face.", "Layers, chains or molecules can stay where the learned potential left them, with forces under the limit, so the outer atoms' moves are unsure.", "The moments are sizes, for each element's outermost atoms, however deep those lie. Each is within a sphere whose radius is about 0.4 of its atom's shortest bond, so a change in that bond at the face changes the value by that alone.", "The cut breaks no bond between nearest neighbours.", "With a U, the d or f electrons at a face may have several states, and no other was sought.", "The slab is bare and stoichiometric. A learned potential (PET-OMat) chose its cut and starting positions, from which r²SCAN+U+rVV10 relaxed it, with its middle held. A reconstruction may have been missed.", "The remaining notes are on the crystal's structure and ground state.", "In our tests on oxides, the gap in r²SCAN with a U missed measured ones by 0.5 eV on average, and was about as often too wide as too narrow.", "r²SCAN+U+rVV10 can choose the wrong magnetic order, or give one to a crystal that really has none."], "caution": "The crystal's structure or ground state is in some doubt; see the notes after the results.", "structure": {"cell": {"a": 9.196, "b": 6.656, "c": 4.486, "beta": 98.91}, "sites": [["Mn", "2a", 0, 0, 0], ["S", "4i", 0.1954, 0, 0.6547], ["O", "4i", 0.1641, 0, 0.3171], ["O", "4i", 0.3498, 0, 0.7463], ["O", "8j", 0.1126, 0.1724, 0.777]], "relaxed_in": "r²SCAN+U+rVV10 (U = 1.7 eV on Mn)", "starting_structure": "a calculated one from the Alexandria database", "slab": {"atoms": 132, "thickness_A": 20.0, "surface_cell": {"a": 8.97, "b": 9.2, "gamma": 81.1}}}, "values": {"surface_energy_J_per_m2": 0.13, "ionisation_energy_eV": 8.88, "electron_affinity_eV": 6.89, "ionisation_energy_hse06_eV": 9.69, "electron_affinity_hse06_eV": 6.58, "gap_at_face_eV": 1.99, "tensile_surface_stress_averaged_over_directions_N_per_m": 0.1, "outer_atoms_move_out_from_slab_middle_A": {"O": 0.03}, "moment_within_spheres_of_topmost_atoms_μB": {"Mn": 2.75}, "their_moment_within_spheres_in_the_crystal_μB": {"Mn": 2.75}}, "ground_state": {"method": "r²SCAN+U+rVV10", "program": "dft", "energy_above_hull_meV_per_atom": 63, "magnetic_order": "antiferromagnetic"}, "notes_on_the_results": {"notes": ["The remaining notes are on the crystal's structure and ground state.", "The crystal's relaxation moved far from the starting structure."]}, "run_times": {"this_property": ["The learned potential PET-OMat, first guess at the structure, which DFT may not use (22 atoms): 13 s on 4 vCPUs (AMD EPYC).", "The learned potential PET-OMat, screening and relaxations of candidate slabs, 4 runs: from 3.1 min (at most 96 atoms, 1 face) to 8.2 min (at most 96 atoms, 10 faces) on 16 vCPUs, summing to 19 min.", "r²SCAN+U+rVV10 relaxation in a fixed cell, 6 runs (spin-polarised, cell with vacuum): from 74 s (44 atoms, 6 k-points, 8 steps) to 97 s (110 atoms, 6 k-points, 2 steps) on 16 vCPUs (Intel Xeon), summing to 8.6 min.", "r²SCAN+U+rVV10 single point, 12 runs (spin-polarised): from 13 s (22 atoms, 72 k-points) to 3.1 min (132 atoms, 9 k-points, cell with vacuum) on 16 vCPUs (Intel Xeon), summing to 13 min.", "r²SCAN+U+rVV10 single point with band energies, 4 runs (spin-polarised): from 9 s (22 atoms, 30 k-points, bands at 1 k-point) to 4.4 min (110 atoms, 12 k-points, bands at 16 k-points, cell with vacuum) on 16 vCPUs, summing to 9.6 min.", "HSE06 single point with band energies (22 atoms, 30 k-points, bands at 5 k-points, spin-polarised): 80 s on 16 vCPUs (Intel Xeon).", "HSE06 single point, 3 runs (spin-polarised, cell with vacuum): from 3.5 min (66 atoms, 4 k-points) to 7.3 min (88 atoms, 4 k-points) on 16 vCPUs (Intel Xeon), summing to 14 min.", "Together these used 18 vCPU-hours.", "These runs were for 3 cuts of its faces together."]}}